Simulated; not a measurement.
{"material": "amorphous SiO₂/largely crystalline HfO₂ with an oxide layer of 50% Po and 50% Y, at 3.6×10¹⁴ cations/cm²", "family": "thinner and thicker dipole layers between amorphous silica and largely crystalline hafnia", "design": {"dopant": "Y", "codopant": "Po", "share": 50, "cations": 4}, "added_cations_1e14_per_cm2": {"Po": 1.81, "Y": 1.81}, "method": "Learned potentials made this structure. NEP89 quenched the two films, and PET-MAD relaxed them, and then, with every mass set to 25 u, melted the middle of the stack at 5000 K, held it at 3200 K for 4.5 ps, cooled it to 1400 K in 9 ps and then to 100 K, and relaxed it. r²SCAN at 500 eV (PAW, Γ point, dipole correction) then relaxed it for up to 12 steps, towards 0.12 eV/Å. Atoms tagged 0 stayed where the potentials put them, and those tagged 2 moved as one body. The undoped stacks' and crystalline oxides' values were calculated beforehand in the DFT code, with the same PAW files. A threshold shift is the vacuum step of a blank, which is the same stack with a layer of HfO₂, less this stack's. The blank's layer has as many cations as this one. What HSE06 adds to the blank is taken from a blank with eight. No cell was tested for whether bonds still join the silica to the hafnia.", "check_against_measurements": "At this dose the method failed its check. With La, Al and Y, mean shifts from the blank were 0.165 V off, where predicting no shift gives 0.166, though the three came out in the measured order. From the stack with no layer, which wasn't the check's zero, they were 0.05 V off. The measured values were interpolated or scaled from other doses, and the other elements and quantities are unchecked at this one. No measured shift was compared for Po. Measured with Y alone, in other stacks: −0.14 V for 0.1 nm of its oxide, and −0.22 V for 0.7 nm (Zheng et al., IEEE Transactions on Electron Devices, 2022).", "limits": "There is no silicon channel, gate metal or fixed charge, and the layer was put at the interface by hand. The potentials have no explicit long-range electrostatics. PET-MAD's energies favour large dipoles more than r²SCAN's do, so it probably exaggerates differences between layers. The slab's free faces can set its gap. The melt's height is fixed by an assumed volume for each oxide, which the added thickness mostly repeats.", "note": "This is one small glass. Its step scatters from glass to glass by 0.6 to 1.2 V, depending on the layer, so only the mean of many is a prediction. A state's shares are as the DFT code divides it among the atoms, and another division would give other shares.", "zero_of_the_shifts": "The blank only adds HfO₂ to HfO₂, which should shift nothing, yet its vacuum step lies 0.21 ± 0.05 V from that of the stack with no layer, for an unknown cause. So the zero of these shifts is unsure by about that much, and those from the blank were mostly more negative than the measured ones.", "threshold_shift_of_all_cells_V": {"mean": -0.517, "standard_error": 0.073, "cells": 127, "mean_from_the_stack_with_no_layer": -0.297}, "r2SCAN": {"vacuum_step_hafnia_less_silica_eV": -1.758, "slab_gap_eV": 3.242, "highest_filled_state_shares": {"O": 0.94, "Si": 0.02, "Hf": 0.0, "Po": 0.01, "Y": 0.02}, "lowest_empty_state_shares": {"O": 0.47, "Si": 0.01, "Hf": 0.09, "Po": 0.43, "Y": 0.01}, "threshold_shift_V": 0.145, "largest_force_left_eV_per_angstrom": 0.089, "dopants": {"Po": {"effective_coordination_number": 3.2, "oxygen_bond_angstrom": 2.037, "share_of_its_oxygens_on_Si": 0.14, "share_of_its_oxygens_on_Hf": 0.71}, "Y": {"effective_coordination_number": 5.36, "oxygen_bond_angstrom": 2.262, "share_of_its_oxygens_on_Si": 0.5, "share_of_its_oxygens_on_Hf": 0.5}}, "Si_O_Si_bridges": 43, "oxygens_on_one_Si": 10, "O_O_bonds": 0}, "structure_from_the_learned_potentials": {"cell_angstrom": [10.5, 10.5, 28.0], "elements": "O O O O O O Si O O O O Si O Si O O O O O O Si Si O O O Si O O Si Si O O Si O O O Si Si O O O Si O Si O Si O O O O O Si Si Si O O Si Si O Si O Si O Si O O O Si O O O Si O Hf Hf O O Hf O Hf Hf O O Hf O O Hf O O O O O Hf Hf Hf O O O O O O Hf O Hf O O O Hf O Hf O Hf Hf Hf O O Hf O O O O O O Hf O O O O O O O O Hf O O O Hf Hf O O Hf Hf O O O Po Y Y O O Po O O O O", "tags": "01110010100100101010101110010100001011001011010001100111001001001101110112221122112222222111111122212222122211122111112121111222112112212122211111111111111", "positions_angstrom": [[5.513, 0.102, 5.545], [9.958, 0.57, 9.94], [10.374, 6.278, 12.138], [6.384, 9.104, 12.11], [1.048, 9.253, 6.308], [4.401, 6.578, 8.433], [4.333, 3.698, 9.688], [0.268, 1.223, 5.504], [5.777, 4.636, 19.193], [9.171, 1.807, 7.49], [7.974, 6.078, 5.375], [5.73, 2.601, 16.622], [6.774, 4.021, 6.354], [9.333, 6.546, 8.117], [10.264, 0.039, 12.665], [2.059, 8.61, 8.622], [0.442, 4.052, 17.094], [5.366, 3.629, 8.435], [9.305, 6.458, 9.722], [2.837, 3.448, 8.995], [5.084, 7.698, 9.351], [8.251, 4.642, 6.154], [1.782, 6.935, 10.592], [6.304, 7.183, 10.26], [4.675, 4.436, 13.519], [6.03, 10.327, 8.559], [4.247, 4.987, 6.391], [6.48, 0.198, 10.04], [10.263, 1.562, 8.642], [2.331, 8.382, 10.165], [8.074, 7.434, 7.562], [4.642, 2.486, 6.136], [9.298, 1.867, 5.87], [9.106, 3.44, 5.432], [9.516, 8.692, 15.27], [2.879, 0.58, 6.044], [5.958, 0.088, 11.594], [1.445, 5.886, 11.797], [4.71, 0.629, 8.018], [7.489, 8.835, 5.449], [3.41, 1.763, 13.192], [4.408, 0.924, 6.428], [8.017, 7.03, 12.14], [3.54, 1.552, 11.611], [7.22, 0.104, 7.505], [5.244, 5.084, 12.139], [5.75, 8.758, 8.322], [9.016, 5.047, 7.543], [2.831, 7.26, 6.488], [2.08, 1.831, 10.916], [1.572, 9.563, 11.0], [1.318, 0.357, 6.424], [1.547, 7.996, 7.214], [1.636, 3.187, 10.1], [2.324, 6.162, 13.102], [1.484, 4.394, 11.166], [7.268, 7.373, 6.129], [4.265, 6.544, 6.811], [4.307, 0.126, 11.462], [5.257, 3.793, 6.823], [1.049, 0.831, 7.961], [6.509, 7.552, 11.826], [5.643, 7.14, 6.169], [7.098, 10.354, 5.893], [4.569, 2.523, 10.786], [3.948, 8.339, 10.333], [0.276, 7.023, 7.497], [10.475, 10.063, 11.125], [5.305, 6.724, 12.579], [0.249, 2.962, 9.306], [8.124, 0.929, 5.232], [9.347, 7.119, 11.195], [5.96, 3.998, 15.911], [0.465, 1.843, 22.338], [0.466, 7.098, 22.336], [5.718, 2.996, 22.759], [9.646, 8.678, 10.94], [4.168, 5.838, 18.565], [9.219, 8.248, 22.761], [9.216, 9.683, 21.232], [0.547, 0.656, 18.691], [9.336, 9.874, 19.132], [2.21, 8.245, 22.762], [7.465, 7.099, 22.341], [7.465, 0.594, 20.751], [3.965, 0.594, 20.749], [2.216, 4.432, 21.239], [5.716, 8.247, 22.768], [9.216, 5.805, 22.71], [3.549, 10.256, 16.85], [5.72, 10.404, 19.033], [2.225, 9.87, 19.103], [3.632, 0.807, 14.918], [10.366, 10.354, 14.645], [7.622, 0.539, 18.536], [4.436, 9.593, 14.158], [7.469, 3.32, 20.945], [3.966, 5.845, 20.754], [0.469, 5.836, 20.756], [0.694, 7.276, 17.413], [0.467, 3.311, 20.947], [3.965, 7.096, 22.34], [5.713, 0.556, 22.706], [2.214, 9.681, 21.231], [6.706, 4.444, 12.038], [0.465, 8.56, 20.938], [2.218, 5.803, 22.711], [5.717, 4.436, 21.235], [3.15, 7.515, 15.41], [3.873, 0.626, 18.615], [8.526, 5.137, 16.743], [5.715, 9.684, 21.237], [9.219, 4.434, 21.238], [7.425, 5.707, 18.472], [2.368, 2.156, 15.755], [7.753, 9.729, 17.154], [2.387, 3.375, 17.229], [5.44, 1.592, 15.372], [2.214, 2.993, 22.767], [6.905, 6.469, 14.741], [3.966, 3.319, 20.95], [8.49, 3.734, 14.614], [2.146, 4.838, 19.041], [2.332, 8.582, 17.032], [8.878, 7.109, 18.53], [9.214, 0.553, 22.705], [3.966, 8.567, 20.952], [0.465, 0.586, 20.753], [4.505, 2.398, 17.698], [9.147, 4.545, 19.131], [7.464, 5.846, 20.757], [9.447, 1.793, 18.247], [9.404, 8.638, 17.322], [9.216, 2.995, 22.764], [5.714, 5.805, 22.709], [7.182, 2.216, 17.317], [7.466, 1.85, 22.334], [0.257, 5.642, 18.545], [7.465, 8.567, 20.95], [2.214, 0.551, 22.703], [3.964, 1.846, 22.335], [9.164, 3.015, 16.62], [2.115, 1.932, 18.645], [9.724, 1.522, 15.473], [3.382, 7.595, 18.291], [2.969, 8.368, 13.55], [4.894, 5.816, 15.284], [6.506, 2.99, 13.636], [1.837, 9.821, 14.683], [3.552, 4.957, 16.856], [8.708, 5.79, 14.728], [0.543, 9.938, 17.059], [5.837, 6.501, 17.52], [6.585, 1.184, 12.542], [4.429, 4.999, 10.7]]}, "structure_after_r2SCAN": {"cell_angstrom": [10.5, 10.5, 28.0], "elements": "O O O O O O Si O O O O Si O Si O O O O O O Si Si O O O Si O O Si Si O O Si O O O Si Si O O O Si O Si O Si O O O O O Si Si Si O O Si Si O Si O Si O Si O O O Si O O O Si O Hf Hf O O Hf O Hf Hf O O Hf O O Hf O O O O O Hf Hf Hf O O O O O O Hf O Hf O O O Hf O Hf O Hf Hf Hf O O Hf O O O O O O Hf O O O O O O O O Hf O O O Hf Hf O O Hf Hf O O O Po Y Y O O Po O O O O", "tags": "01110010100100101010101110010100001011001011010001100111001001001101110112221122112222222111111122212222122211122111112121111222112112212122211111111111111", "positions_angstrom": [[5.513, 0.102, 5.545], [9.971, 0.548, 9.927], [10.403, 6.256, 12.12], [6.408, 9.084, 12.079], [1.048, 9.253, 6.308], [4.401, 6.578, 8.433], [4.327, 3.706, 9.666], [0.268, 1.223, 5.504], [5.793, 4.589, 19.007], [9.171, 1.807, 7.49], [7.974, 6.078, 5.375], [5.755, 2.646, 16.526], [6.774, 4.021, 6.354], [9.333, 6.546, 8.117], [10.28, 0.037, 12.623], [2.059, 8.61, 8.622], [0.464, 4.034, 16.918], [5.366, 3.629, 8.435], [9.311, 6.43, 9.717], [2.837, 3.448, 8.995], [5.096, 7.69, 9.345], [8.251, 4.642, 6.154], [1.775, 6.883, 10.523], [6.321, 7.159, 10.237], [4.687, 4.416, 13.455], [6.03, 10.327, 8.559], [4.247, 4.987, 6.391], [6.51, 0.187, 10.03], [10.263, 1.562, 8.642], [2.337, 8.339, 10.149], [8.074, 7.434, 7.562], [4.642, 2.486, 6.136], [9.298, 1.867, 5.87], [9.106, 3.44, 5.432], [9.562, 8.612, 15.13], [2.879, 0.58, 6.044], [5.96, 0.059, 11.564], [1.474, 5.862, 11.761], [4.71, 0.629, 8.018], [7.489, 8.835, 5.449], [3.469, 1.769, 13.119], [4.408, 0.924, 6.428], [8.044, 7.013, 12.116], [3.566, 1.538, 11.544], [7.22, 0.104, 7.505], [5.24, 5.084, 12.084], [5.75, 8.758, 8.322], [9.016, 5.047, 7.543], [2.831, 7.26, 6.488], [2.094, 1.795, 10.875], [1.588, 9.506, 11.016], [1.318, 0.357, 6.424], [1.547, 7.996, 7.214], [1.641, 3.164, 10.091], [2.376, 6.195, 13.028], [1.496, 4.353, 11.179], [7.268, 7.373, 6.129], [4.265, 6.544, 6.811], [4.313, 0.106, 11.382], [5.257, 3.793, 6.823], [1.049, 0.831, 7.961], [6.537, 7.533, 11.8], [5.643, 7.14, 6.169], [7.098, 10.354, 5.893], [4.588, 2.529, 10.752], [3.951, 8.288, 10.351], [0.276, 7.023, 7.497], [10.495, 10.038, 11.1], [5.32, 6.717, 12.55], [0.245, 2.956, 9.313], [8.124, 0.929, 5.232], [9.376, 7.097, 11.176], [6.025, 4.053, 15.848], [0.48, 1.804, 22.154], [0.481, 7.059, 22.152], [5.733, 2.958, 22.575], [9.67, 8.652, 10.917], [4.173, 5.8, 18.405], [9.234, 8.209, 22.577], [9.232, 9.644, 21.048], [0.557, 0.646, 18.518], [9.361, 9.843, 18.95], [2.226, 8.207, 22.578], [7.48, 7.061, 22.157], [7.48, 0.555, 20.567], [3.98, 0.555, 20.565], [2.231, 4.394, 21.055], [5.731, 8.209, 22.584], [9.231, 5.767, 22.526], [3.589, 10.217, 16.707], [5.739, 10.393, 18.846], [2.232, 9.84, 18.91], [3.685, 0.789, 14.823], [10.398, 10.321, 14.594], [7.641, 0.522, 18.358], [4.504, 9.595, 14.03], [7.484, 3.281, 20.761], [3.981, 5.806, 20.57], [0.484, 5.798, 20.572], [0.703, 7.266, 17.272], [0.482, 3.272, 20.763], [3.98, 7.057, 22.156], [5.728, 0.517, 22.522], [2.23, 9.642, 21.047], [6.706, 4.462, 11.956], [0.481, 8.522, 20.754], [2.234, 5.765, 22.527], [5.732, 4.398, 21.051], [3.19, 7.542, 15.307], [3.894, 0.622, 18.449], [8.607, 5.186, 16.593], [5.73, 9.646, 21.053], [9.234, 4.396, 21.054], [7.426, 5.689, 18.311], [2.355, 2.079, 15.641], [7.791, 9.737, 16.961], [2.395, 3.356, 17.067], [5.462, 1.642, 15.274], [2.229, 2.954, 22.583], [6.964, 6.504, 14.668], [3.981, 3.28, 20.766], [8.501, 3.745, 14.481], [2.159, 4.796, 18.864], [2.346, 8.564, 16.938], [8.889, 7.089, 18.401], [9.23, 0.514, 22.521], [3.982, 8.529, 20.768], [0.48, 0.548, 20.569], [4.513, 2.41, 17.576], [9.155, 4.504, 18.945], [7.48, 5.808, 20.573], [9.47, 1.781, 18.1], [9.411, 8.603, 17.173], [9.231, 2.957, 22.58], [5.729, 5.767, 22.525], [7.198, 2.232, 17.214], [7.481, 1.811, 22.15], [0.253, 5.612, 18.366], [7.48, 8.529, 20.766], [2.229, 0.512, 22.519], [3.98, 1.807, 22.151], [9.18, 3.015, 16.484], [2.126, 1.91, 18.484], [9.708, 1.508, 15.366], [3.375, 7.553, 18.178], [3.028, 8.387, 13.459], [4.932, 5.857, 15.165], [6.536, 2.986, 13.536], [1.876, 9.83, 14.524], [3.567, 4.938, 16.681], [8.73, 5.778, 14.589], [0.547, 9.936, 16.865], [5.841, 6.528, 17.408], [6.563, 1.163, 12.512], [4.399, 5.011, 10.67]]}, "run_times": ["melt and quench of 2 cells with the learned potential PET-MAD, 64 runs (155 atoms): 2,011 to 4,575 s each on 4 vCPUs (AMD EPYC, Intel Xeon).", "r²SCAN relaxation, 128 runs (155 atoms): 317 to 1,698 s each on 16 vCPUs (AMD EPYC, Intel Xeon).", "HSE06 single point, 4 runs (155 atoms): 602 to 861 s each on 16 vCPUs (AMD EPYC)."]}